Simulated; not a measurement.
{"formula": "AgAuAl", "space_group": "Cmcm", "property": "Mössbauer parameters", "of": {"nucleus": "197Au"}, "method": {"name": "r²SCAN", "program": "dft", "known_error": "Those of linear gold(I) were 11 to 38% too small, and those of square-planar gold(III) up to 1.9 mm/s off, most of all where the measured one is near zero."}, "notes": ["Spin–orbit coupling is left out, which can move the gradients at and beside Au. In our tests it moved some heavy elements' by next to nothing, and Bi's in Bi₂Se₃ by over half.", "The line was fitted to shifts from −1.47 to +2.45 mm/s, so one outside that range may be further off."], "structure": {"cell": {"a": 4.199, "b": 11.105, "c": 4.283}, "sites": [["Ag", "4c", 0, 0.081, 0.25], ["Au", "4c", 0, 0.3878, 0.25], ["Al", "4c", 0, 0.7494, 0.25]], "relaxed_in": "r²SCAN", "starting_structure": "a calculated one from the Alexandria database"}, "values": {"sites": {"Au": {"isomer_shift_mm_per_s": null, "quadrupole_splitting_mm_per_s": 0.78, "Vzz_1e21_V_per_m2": 6.93, "asymmetry": 0.62, "Vzz_axis": "along b"}}}, "ground_state": {"method": "r²SCAN", "program": "dft", "energy_above_hull_meV_per_atom": 57, "magnetic_order": "none"}, "notes_on_the_results": {"notes": ["The parameters are for atoms at rest. Velocities are for the γ ray of 77.3 keV. The splitting has the sign of eQVzz, for the ground level's tabulated quadrupole moment Q of +547 mb (Stone, IAEA, INDC(NDS)-0833, 2021).", "At Au the isomer shift comes out as +3.36 mm/s.", "By Löwdin's projections in the DFT code, Au's d orbitals hold 9.64 electrons, and dxy + dx²−y² − (dxz + dyz)/2 − dz² is −0.02, with z along the axis of Vzz. These counts move charge from anions to cations, so they compare only between sites with like neighbours, and to about 0.03 electron. A positive imbalance makes Vzz more positive, but uneven p orbitals, which aren't counted, often outweigh it.", "The isomer shift is against a source in Pt, from the density at the nucleus by a straight line that is fitted to the measured shifts of 12 sites. It misses those by nearly a fifth of their range, so the shift isn't given as a value."]}, "run_times": {"this_property": ["r²SCAN single point with electric field gradients (6 atoms, 4,200 k-points): 2.4 min on 4 vCPUs (Intel Xeon).", "r²SCAN single point with electric field gradients on a coarser k-mesh as a check (6 atoms, 1,944 k-points): 32 s on 4 vCPUs (Intel Xeon).", "r²SCAN single point (6 atoms, 900 k-points): 21 s on 4 vCPUs (AMD EPYC).", "Together these used 13 vCPU-minutes."]}}